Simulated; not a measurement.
{"formula": "AgBiS2", "space_group": "I4_1/amd", "property": "spin–orbit splittings at the band edges", "method": {"name": "r²SCAN with spin–orbit coupling", "program": "dft", "known_error": "In our tests on 11 semiconductors with no atom heavier than tellurium, r²SCAN's split-off energies were typically 5% under the measured ones (in Carrier and Wei, arXiv:cond-mat/0403409), while its gaps are usually too narrow, and its spin splittings have had only one test against measurement (Sakano et al., arXiv:1205.3005)."}, "notes": ["The bands, and so the gap, were made self-consistent with spin–orbit coupling, with no atom moved.", "The remaining notes are on the crystal's structure and ground state.", "r²SCAN puts Cu's and Ag's filled d levels too high, so such a compound's gap is typically 0.6 to 1.1 eV too narrow, and can close.", "With spin–orbit coupling a gap in r²SCAN is usually too narrow, so it needn't be nearer the real one than the gap without."], "caution": "The crystal's structure or ground state is in some doubt; see the notes after the results.", "structure": {"origin_choice": 2, "cell": {"a": 5.587, "c": 11.523}, "sites": [["Ag", "4a", 0, 0.75, 0.125], ["Bi", "4b", 0, 0.25, 0.375], ["S", "8e", 0, 0.25, 0.1296]], "relaxed_in": "r²SCAN", "starting_structure": "a calculated one from the Alexandria database"}, "values": {"r²SCAN_gap_without_the_coupling_eV": 0.4, "r²SCAN_gap_with_the_coupling_eV": 0.0}, "measured": ["Measured on AgBiS2 (phase not stated): band gap 0.9 eV (reflectivity).", "Measured on AgBiS2 (phase not stated): optical gap 0.9 eV (reflectivity)."], "ground_state": {"method": "r²SCAN", "program": "dft", "energy_above_hull_meV_per_atom": 41, "magnetic_order": "none"}, "notes_on_the_results": {"notes": ["With the coupling any gap is under 0.05 eV in this functional, so there are no band edges to tell of.", "The remaining notes are on the crystal's structure and ground state.", "The crystal lies 41 meV per atom above another structure of this formula, one from our own calculations in space group P3_121.", "Another structure of this formula, one from the Materials Project in space group R-3m, lies 32 meV per atom below the crystal.", "Spin–orbit coupling takes the ground state's density of states at the Fermi level from 0.00 to 0.03 per eV per atom."]}, "run_times": {"this_property": ["r²SCAN+SOC single point with band energies (8 atoms, 75 k-points, with a search for the band edges over many further k-points): 16 s on 16 vCPUs (Intel Xeon)."]}}